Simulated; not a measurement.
{"material": "amorphous LaAlO₃", "defect": "N in place of O", "method": "These results are calculated by density functional theory, in the hybrid HSE06 unless a key names another functional. The film is modelled by 6 periodic cells, with no surface, which were chosen from 8 for a low energy and a wide gap. First the learned potential PET-MAD-S 1.6 quenched them from the melt at about 60 K/ps, with springs to keep hot anions from pairing. r²SCAN then aged each by keeping whichever of over 100 local disturbances lowered it, and r²SCAN+rVV10 relaxed it to zero stress. Plain r²SCAN then relaxed its atoms once more. Each site is a random O atom of a cell. The film only relaxes about the defect, and isn't melted or annealed with it, so an impurity that was there during growth may be bonded otherwise. Our plane-wave PAW DFT code relaxed each charge at fixed volume and spin, first in r²SCAN (500 eV) from distorted starts and from the neighbouring charges' structures, and then in HSE06 (450 eV) from the best of those, at the k-point (¼, ¼, ¼), with Γ too for the band edges. Spin–orbit coupling and zero-point motion are left out. Charged cells have Kumagai and Oba's correction, and vertical levels that of Gake et al., both in our own code, with the film's dielectric constants from perturbation theory in r²SCAN, at Γ in one to three of its cells.", "known_error": "In our tests, mostly on vacancies, H and main-group guests in oxides and nitrides, a site's thermodynamic level in HSE06 moved by 0.05 eV in VASP at the same structures (root mean square), by 0.2 in a cell four times as large, and by 0.2 with 60% more starts, which moved a mean of six sites by 0.1. Most hardly moved, and a few by 1 eV or more. Those starts moved HSE06's vertical levels by 0.4 eV, and formation energies in both HSE06 and r²SCAN by 0.2, apart from two sites in Si₃N₄. Where we compared them, HSE06's gaps of such cells lay from about 1.5 eV under measured ones (SiO₂ and AlN) to about 1 over (Nb₂O₅), so whether a level near an edge is in a real film's gap isn't settled.", "check_against_measurements": "In HSE06, eleven vertical levels in amorphous oxides were 0.9 eV from measured absorption, photoemission and detrapping energies (root mean square), which misses our bar of 0.6, though an absorption also has the attraction that these leave out. The error in a change was 1.2 eV, against 2.1 for predicting none. HSE06's thermodynamic levels in two silicate glasses failed against redox potentials in melts: under 80% of pairs were in order, and changes were worse than predicting none. A melt compensates each charge and these cells don't, and the errors follow the defect's charge, by about 1 eV for each unit.", "definitions": "A level is the Fermi level at which two relaxed charges are equal in energy, whatever barrier lies between them. A vertical level keeps the atoms of its first charge, and has no attraction between electron and hole. Each method's edges are its own highest filled and lowest empty levels of the same cell with nothing added. They can be tail states, and they and the film's own traps can lie on the miscoordinated atoms that a fast quench leaves. U is the level at which a charge gains an electron less that at which it loses one. It is given only at sites where every carrier is on or beside the defect, so its mean needn't be the difference of the mean levels. A carrier counts as spread if under about half of it lies in a sphere of 15 atoms' volume. So small a cell can't hold a shallow, hydrogen-like state. A state with no unpaired electron is spin-restricted. Each method has its own state of each charge, which is the lowest that it found, except that one with a spread carrier has to be 0.7 eV lower to count, and one with a carrier trapped elsewhere 0.5 eV. Charges that weren't tried can be lower, as the film itself can trap further carriers. A bond is any contact within 0.45 Å of the covalent radii's sum that no third atom bridges at over 80°. Formation energies have the Fermi level at the method's own valence edge, and exchange atoms with N₂ molecules and O₂ molecules. They leave out what the glass itself gained, where undoing the defect shows a gain. An atom's spin or share is that in its Voronoi cell.", "charges_tried": ["+1", "0", "−1"], "site": "3 of 6", "place_angstrom": [0.89, 0.22, 2.89], "bonds_of_the_O_that_was_there_in_r2scan": "Al at 1.74, La at 2.46, La at 2.50, La at 2.53 Å", "the_host_cells_atoms_by_number_of_bonds_in_r2scan": {"Al": {"4": 19, "5": 2}, "La": {"6": 5, "7": 14, "8": 1, "9": 1}, "O": {"3": 23, "4": 38, "5": 2}}, "structure_before_relaxing_made_from_the_r2scan_host": {"lattice_angstrom": [[11.332, 0.289, -0.009], [0.288, 11.696, -0.043], [-0.014, -0.048, 11.391]], "positions_angstrom": {"Al1": [4.22, 6.89, 7.41], "Al2": [6.36, 9.76, 7.39], "Al3": [9.14, 10.61, 2.64], "Al4": [6.61, 5.69, 11.42], "Al5": [6.02, 2.15, 4.17], "Al6": [5.39, 3.03, 1.18], "Al7": [9.27, 9.07, 5.25], "Al8": [6.73, 0.78, 8.24], "Al9": [10.69, 9.24, 0.41], "Al10": [2.46, 10.74, 2.76], "Al11": [7.41, 11.11, 5.25], "Al12": [1.83, 2.21, 9.28], "Al13": [9.64, 5.77, 4.71], "Al14": [2.27, 3.76, 0.57], "Al15": [2.52, 9.67, 0.08], "Al16": [8.37, 2.14, 6.21], "Al17": [7.69, 10.4, 10.29], "Al18": [0.33, 8.42, 3.4], "Al19": [1.83, 5.72, 2.81], "Al20": [10.42, 1.6, 8.35], "Al21": [4.08, 7.48, 1.73], "La22": [7.16, 7.53, 2.71], "La23": [0.74, 7.24, 6.71], "La24": [10.28, 5.28, 1.05], "La25": [4.07, 8.84, 4.82], "La26": [1.41, 10.44, 8.62], "La27": [11.18, 1.09, 0.65], "La28": [5.16, 8.24, 10.09], "La29": [1.58, 6.44, 10.12], "La30": [5.7, 11.02, 2.06], "La31": [7.32, 6.85, 6.57], "La32": [8.86, 7.44, 9.9], "La33": [4.57, 4.0, 8.62], "La34": [3.71, 0.55, 6.22], "La35": [1.33, 3.65, 6.16], "La36": [4.19, 0.34, 10.24], "La37": [10.05, 4.83, 7.87], "La38": [11.36, 0.13, 5.2], "La39": [4.44, 5.01, 4.81], "La40": [2.5, 2.06, 3.14], "La41": [8.19, 2.7, 10.36], "La42": [8.75, 2.63, 3.09], "O43": [0.9, 5.41, 8.15], "O44": [11.14, 5.66, 5.6], "O45": [5.4, 5.62, 7.05], "O46": [6.68, 6.4, 9.81], "O47": [0.99, 8.23, 8.74], "O48": [1.59, 5.32, 1.06], "O49": [2.4, 3.65, 10.2], "O50": [7.17, 2.9, 5.22], "O51": [5.68, 11.31, 8.11], "O52": [2.44, 10.52, 6.48], "O53": [1.12, 2.66, 1.25], "O54": [5.78, 10.42, 5.69], "O55": [2.11, 4.34, 3.9], "O56": [7.66, 9.73, 2.36], "O57": [4.38, 2.38, 4.61], "O58": [1.89, 9.23, 3.41], "O59": [7.91, 9.44, 6.34], "O60": [3.21, 10.84, 1.17], "O61": [9.77, 1.91, 5.15], "O62": [5.22, 8.37, 7.45], "O63": [3.37, 9.92, 9.95], "O64": [4.96, 8.77, 2.56], "O65": [3.75, 3.53, 1.46], "O66": [8.91, 7.47, 4.58], "O67": [9.0, 2.55, 7.82], "O68": [10.5, 9.46, 2.22], "O69": [1.67, 1.52, 5.32], "O70": [3.71, 6.55, 9.04], "O71": [6.22, 3.98, 11.37], "O72": [3.38, 6.54, 3.02], "O73": [3.4, 4.09, 6.66], "O74": [10.83, 7.5, 11.33], "O75": [9.23, 0.47, 2.06], "O76": [9.17, 9.74, -0.37], "O77": [10.13, 1.41, 10.04], "O78": [1.7, 0.75, 10.23], "O79": [11.07, 11.86, 7.42], "O80": [11.04, 9.12, 5.07], "O81": [8.59, 5.1, 5.97], "O82": [5.89, 6.99, 4.61], "O83": [8.08, 6.33, 0.85], "O84": [9.42, 4.93, 10.08], "O85": [7.49, 0.6, 6.64], "O86": [9.46, 3.07, 0.93], "O87": [0.76, 9.86, 11.37], "O88": [0.43, 2.48, 8.23], "O89": [7.25, 9.23, 8.97], "O90": [6.58, 0.5, 3.95], "O91": [6.18, 2.37, 8.69], "O92": [3.1, 7.04, 6.08], "O93": [3.8, 11.29, 3.76], "O94": [7.56, 0.32, 9.71], "O95": [3.06, 8.03, 0.41], "O96": [5.42, 6.73, 0.87], "O97": [9.02, 10.65, 4.44], "O98": [5.25, 1.35, 0.69], "O99": [0.45, 6.73, 3.13], "O100": [9.46, 4.92, 3.2], "O101": [3.29, 1.79, 8.36], "O102": [9.52, 7.13, 7.76], "O103": [6.15, 10.3, -0.23], "O104": [6.32, 3.06, 2.68], "N105": [0.89, 0.22, 2.89]}}, "gap_in_hse06_ev": 5.32, "gap_in_r2scan_ev": 4.25, "levels": [{"charges": "+1/0", "above_valence_edge_in_hse06_ev": 2.47, "below_conduction_edge_in_hse06_ev": 2.85, "above_valence_edge_in_r2scan_ev": 1.53}, {"charges": "0/−1", "above_valence_edge_in_hse06_ev": 2.14, "below_conduction_edge_in_hse06_ev": 3.19, "above_valence_edge_in_r2scan_ev": 1.36}, {"charges": "+1/−1", "above_valence_edge_in_hse06_ev": 2.3, "below_conduction_edge_in_hse06_ev": 3.02, "above_valence_edge_in_r2scan_ev": 1.45}], "vertical_levels": [{"from_charge": "0", "to_charge": "+1", "above_valence_edge_in_hse06_ev": 0.14, "below_conduction_edge_in_hse06_ev": 5.18}, {"from_charge": "0", "to_charge": "−1", "above_valence_edge_in_hse06_ev": 3.3, "below_conduction_edge_in_hse06_ev": 2.02}, {"from_charge": "−1", "to_charge": "0", "above_valence_edge_in_hse06_ev": 1.01, "below_conduction_edge_in_hse06_ev": 4.31}], "u_by_charge_in_hse06_ev": {"0": -0.34}, "states_in_hse06": [{"charge": "+1", "unpaired_electrons": 0, "carriers": "on or beside the defect", "lowest_of_the_charges_tried_at_fermi_levels": "below 2.30 eV", "formation_energy_in_hse06_ev": 3.27, "formation_energy_in_r2scan_ev": 4.14, "correction_included_in_hse06_ev": 0.14, "bonds_of_the_added_N": "O at 1.49, Al at 1.87, La at 2.38, La at 2.44, La at 3.17 Å", "new_bonds_between_anions": ["O69–N105 at 1.49 Å"], "unpaired_electrons_tried_in_either_method": [0, 2], "starts": {"HSE06": 1, "r²SCAN": 14}, "largest_force_ev_per_angstrom": 0.039, "relaxed_positions_of_atoms_that_moved_over_0.15_angstrom": {"Al2": [6.52, 9.7, 7.4], "Al7": [9.22, 8.86, 5.33], "Al10": [2.46, 10.75, 3.05], "Al11": [7.41, 11.29, 5.19], "Al12": [1.81, 2.14, 9.12], "Al13": [9.73, 5.61, 4.75], "Al14": [2.26, 3.81, 0.36], "Al15": [2.5, 9.82, 0.19], "Al16": [8.46, 2.95, 6.13], "Al19": [1.83, 5.66, 2.67], "La23": [0.87, 7.16, 6.71], "La26": [1.6, 10.51, 8.46], "La29": [1.59, 6.76, 10.19], "La31": [7.32, 6.65, 6.59], "La33": [4.37, 3.89, 8.45], "La34": [3.89, 0.42, 6.16], "La35": [1.2, 3.34, 5.71], "La37": [10.29, 4.85, 8.06], "La38": [10.73, 0.15, 5.06], "La40": [2.81, 2.01, 2.74], "La42": [8.66, 2.61, 2.97], "O43": [0.92, 5.62, 8.38], "O44": [11.23, 5.53, 5.65], "O47": [0.99, 8.38, 8.62], "O48": [1.5, 5.31, 0.91], "O49": [2.45, 3.54, 10.03], "O50": [6.97, 3.05, 5.25], "O52": [2.86, 10.35, 6.52], "O53": [1.24, 2.59, 1.06], "O54": [5.97, 10.35, 5.66], "O55": [2.1, 4.21, 3.68], "O59": [7.98, 9.03, 6.53], "O60": [2.99, 11.0, 1.37], "O61": [9.73, 2.23, 5.11], "O62": [5.36, 8.3, 7.45], "O63": [3.39, 10.04, 10.07], "O65": [3.75, 3.75, 1.25], "O66": [8.9, 7.24, 4.64], "O69": [1.5, 1.18, 4.69], "O73": [3.09, 4.06, 6.54], "O75": [9.46, 0.4, 2.42], "O79": [11.16, 11.91, 7.3], "O81": [8.76, 4.76, 6.05], "O88": [0.45, 2.47, 8.03], "O91": [6.04, 2.31, 8.69], "O93": [3.96, 11.16, 3.85], "O95": [3.08, 8.17, 0.48], "O97": [8.89, 10.46, 4.51], "O98": [5.0, 1.41, 0.83], "O100": [9.54, 4.79, 3.23], "O101": [3.22, 1.63, 8.18], "O102": [9.45, 6.96, 7.78], "O103": [6.13, 10.46, -0.22], "N105": [1.04, 0.49, 3.46]}}, {"charge": "0", "unpaired_electrons": 1, "carriers": "on or beside the defect", "formation_energy_in_hse06_ev": 5.74, "formation_energy_in_r2scan_ev": 5.67, "bonds_of_the_added_N": "Al at 1.85, La at 2.49, La at 2.51, La at 2.58 Å", "atoms_with_most_spin": [{"atom": "N105", "spin": 0.84}], "unpaired_electrons_tried_in_either_method": [1], "starts": {"HSE06": 1, "r²SCAN": 12}, "largest_force_ev_per_angstrom": 0.011}, {"charge": "−1", "unpaired_electrons": 0, "lowest_of_the_charges_tried_at_fermi_levels": "above 2.30 eV", "formation_energy_in_hse06_ev": 7.88, "formation_energy_in_r2scan_ev": 7.03, "correction_included_in_hse06_ev": 0.12, "bonds_of_the_added_N": "Al at 1.79, La at 2.38, La at 2.39, La at 2.45 Å", "unpaired_electrons_tried_in_either_method": [0], "starts": {"HSE06": 1, "r²SCAN": 7}, "largest_force_ev_per_angstrom": 0.028}]}